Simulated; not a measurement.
{"formula": "Sr3Au4In4", "space_group": "Immm", "property": "optical response and colour of a metal", "method": {"name": "r²SCAN", "program": "dft", "known_error": "In our tests on 21 metals, its reflectance near 633 nm missed the measured one by 4 percentage points in the median, but by 19 to 28 in copper, TiN and AuAl₂, and in an earlier test by 38 in VN."}, "notes": ["The spectrum is that of independent particles, without local fields or spin–orbit coupling. The free electrons' damping isn't calculated, but taken as 0.1 eV. The transitions between bands are smeared by 0.1 eV, and their lifetimes, which would smooth peaks and dips, are left out.", "A reflectance is a flat surface's at normal incidence, and the colour is that of its mirror reflection in daylight. They and ε are means over polarisations. The film is free-standing and has that mean ε, and the sunlight is AM1.5G. The sphere is far smaller than the wavelength, and a value for a range is a mean over photon energy. The dip is the lowest clear local minimum from 390 to 750 nm, and its place is only rough.", "r²SCAN puts the filled d bands of Au too high, so any transitions from them begin too low, in a true metal by some tenths of an eV.", "The lowest plasmon is taken as the first energy at which ε₁ rises through zero with an ε₂ under 2, or under 5 if that zero is sharp. The strongest peak of energy loss can lie far higher. Over 8 eV ε₁ often grazes zero, so the plasmon can be many eV wide, and another zero could have counted. Its energy hasn't been tested against measurement."], "structure": {"cell": {"a": 4.549, "b": 7.901, "c": 15.621}, "sites": [["Sr", "2a", 0, 0, 0], ["Sr", "4j", 0.5, 0, 0.3776], ["Au", "4h", 0, 0.1903, 0.5], ["Au", "4i", 0, 0, 0.2189], ["In", "8l", 0, 0.3037, 0.3278]], "relaxed_in": "r²SCAN", "starting_structure": "a calculated one from the Alexandria database"}, "values": {"unscreened_plasma_energy_of_free_electrons_eV": 3.92, "least_unscreened_plasma_energy_over_polarisations_eV": 3.53, "polarisation_of_plasmon_and_onset": "along a", "lowest_plasmon_eV": 11.17, "interband_onset_eV": null, "reflectance_percent": {"450 nm": 55, "550 nm": 51, "633 nm": 57, "650 nm": 57}, "permittivity_at_633_nm": {"ε1": -4.9, "ε2": 14}, "dip_in_reflectance": {"wavelength_nm": 530, "reflectance_percent": 51}, "interband_ε2": {"0.5 eV": 86, "0.75 eV": 52, "1 eV": 32, "1.25 eV": 26, "1.5 eV": 17, "2 eV": 14, "3 eV": 11, "5 eV": 4.6}, "plasmonic_quality_−ε1/ε2_at_633_nm": 0.35, "colour_CIELAB": {"L*": 78, "a*": 4, "b*": -1, "C*": 4}, "sunlight_absorbed_by_an_opaque_piece_percent": 38, "daylight_through_a_10_nm_film_percent": 32, "width_of_hyperbolic_range_eV": 0.0, "absorption_of_a_small_sphere_in_water_um2_per_um3": {"400 to 700 nm": 20, "700 to 1350 nm": 6.3}, "mean_interband_ε2_from_800_to_2500_nm": 39}, "ground_state": {"method": "r²SCAN", "program": "dft", "energy_above_hull_meV_per_atom": 0, "magnetic_order": "none"}, "notes_on_the_results": {"notes": ["The free electrons' plasma energy is 3.92 eV (4.2 along a, 4.0 along b and 3.5 along c). The plasmon is given for light polarised along a, where the crystal conducts best. That polarisation's ε₁ first rises through zero at 1.66 eV, but with an ε₂ of 13 that is too damped to count as a plasmon. The lowest zero that is sharp, or has little loss, is the plasmon at 11.17 eV.", "For light polarised along a, the ε₂ of the transitions between bands is already over 1 at 0.3 eV, the lowest energy that is looked at, so no onset is given. A clear window, in which it stays under 1 just above the plasmon, is looked for only where the plasmon lies under 5 eV.", "At 633 nm, by axis, ε is 0.31 + 15i along a, −5.5 + 14i along b and −9.6 + 14i along c. Depending on the polarisation, it reflects 49% along a, 57% along b and 65% along c, a contrast of 16 points.", "The absorption of a small sphere of it in water has no strong, clear peak between 0.5 and 5 eV, but rises to 104 μm² per μm³ by 5 eV. The sphere's plasmon needs ε₁ near −3.5 and a small ε₂.", "From 2.06 eV to 2.55 eV, ε₁ is negative for one polarisation and positive for another, and that is the widest of several such stretches. But to count as hyperbolic it has to be larger in size than ε₂ in both, and no such range is 0.05 eV wide. Within that stretch it comes nearest at 2.36 eV, where ε is 4.2 + 14i along a, −3.4 + 12i along b and −5.5 + 12i along c."]}, "run_times": {"this_property": ["r²SCAN single point with independent-particle optics (11 atoms, 240 k-points, 60-point k-mesh for the optics, 174 bands, k·p interpolation between the k-points): 2.5 min on 4 vCPUs (AMD EPYC)."]}}